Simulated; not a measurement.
{"formula": "Ag2Sc2TiS6", "space_group": "P-31m", "property": "band gap", "method": {"name": "HSE06, without phonons or spin–orbit coupling, but for the values that name the coupling", "program": "dft", "known_error": "In our tests on nine compounds of Cu with an early transition metal, HSE06 was usually too wide, by 0.3 eV on average, and in two such oxides of Ag it was within 0.25."}, "values": {"band_gap_eV": 1.26, "gap_type": "indirect", "valence_top_at": "A", "conduction_bottom_at": "L", "least_direct_gap_eV": 1.68, "least_direct_gap_at": "M", "band_gap_with_spin_orbit_eV": 1.24}, "structure": {"cell": {"a": 6.267, "c": 6.348}, "sites": [["Ag", "2c", "1/3", "2/3", 0], ["Sc", "2d", "1/3", "2/3", 0.5], ["Ti", "1b", 0, 0, 0.5], ["S", "6k", 0.3187, 0, 0.2746]], "relaxed_in": "r²SCAN", "starting_structure": "a calculated one from the Alexandria database"}, "ground_state": {"method": "r²SCAN", "program": "dft", "energy_above_hull_meV_per_atom": 18, "band_gap_eV": 0.68, "magnetic_order": "none"}, "notes_on_the_results": {"notes": ["The gap with spin–orbit coupling is HSE06's, less the 0.02 eV that the coupling takes from the gap in r²SCAN on this structure."]}, "run_times": {"this_property": ["HSE06 single point with band energies (11 atoms, 81 k-points, bands at 8 k-points): 32 s on 16 vCPUs (AMD EPYC).", "r²SCAN+SOC single point with band energies (11 atoms, 81 k-points, with a search for the band edges over many further k-points): 13 s on 16 vCPUs (AMD EPYC).", "Together these used 12 vCPU-minutes.", "Of these, the runs added for a study of the band edges with spin–orbit coupling (methods run: r²SCAN+SOC) used 3.5 vCPU-minutes.", "A calculation may also rest on runs that weren't added for it."]}}